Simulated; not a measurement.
{"material": "amorphous Nb₀.₇Si₀.₃O₂.₃₅ on GaN", "family": "amorphous insulators on GaN and silicon carbide", "design": {"channel": "GaN", "host": "Nb", "guest": "Si", "share": 0.3, "nitrogen": 0}, "what": "one periodic stack of amorphous Nb₀.₇Si₀.₃O₂.₃₅ and GaN(0001), with two interfaces", "formula": "Ga120Nb24H18N120O89Si10", "method": "Quenched from the melt with the learned potential PET-MAD, and partly relaxed in r²SCAN with the channel's inner planes held. The barriers use this stack's line-up, HSE06 edges for the channel, and dielectric-dependent PBE0 edges for the vibrating glass. The channel is two mirrored halves, whose backs are capped with hydrogen and face each other across a gap.", "check_against_measurements": {"summary": "Barriers for holes were compared with 18 photoemission values from three groups, mostly of simple oxides on GaN. A change of insulator within one group's values was 0.63 eV off, against 1.03 eV for predicting no change, but among the metal oxides alone it was hardly better than predicting no change. Barriers for electrons failed the same check (1.6 eV off, no better than no change), and oxynitrides, the interface's own dipole and the other properties are unchecked.", "properties": {"barrier for holes": {"bar": "missed, with an error in a change of 0.63 eV, where 0.5 was allowed and predicting no change gives 1.03", "least_change_taken_as_resolved": "0.65 eV"}}, "failed": {"barrier for electrons": "an error in a change of 1.63 eV, against a bar of 0.50 and 1.60 for predicting no change"}}, "known_limit": "Against 12 measured cases on GaN and SiC, ten of this method's conduction edges were within about 0.8 eV, as often high as low. MgO's was about 3 eV too low, and that of an oxide of Al and Ti 1.5 eV too high. So a change in the barrier for electrons between insulators was no better than predicting none.", "caveats": ["By our own rule, a cell is partly crystallised if its cations' strongest Bragg peak is over half a perfect crystal's. Glassy ones have 0.15 to 0.4 of it, and some lie between.", "The hybrid's gaps of these glasses can miss those of real films by about 2 eV either way. Silica's is 9.9 eV against a measured 8.9 (Afanas'ev and Stesmans, 2000), and MgO's barriers on GaN are 2.3 eV for holes and 0.1 for electrons, against a measured 1.2 and 2.8 (Supardan and colleagues, 2019)."], "quench_ps": 13.8, "partly_crystallised": false, "strongest_bragg_peak_of_the_cations": 0.296, "barriers_ev": {"electrons": 0.578, "holes": 1.982}, "r2scan_gap_at_one_k_point_ev": 2.099, "largest_force_left_ev_angstrom": 0.157, "structure_from_learned_potential": {"lattice_angstrom": [[9.567, 5.524, 0.0], [-9.567, 5.524, 0.0], [0.0, 0.0, 49.802]], "sites_fractional": [["Ga", 0.0054, 0.5031, 0.5617], ["Ga", 0.1625, 0.8355, 0.5653], ["Ga", 0.0034, 0.0044, 0.5623], ["Ga", 0.1679, 0.3349, 0.5626], ["Ga", 0.3339, 0.6695, 0.5631], ["Ga", 0.3358, 0.1692, 0.5628], ["Ga", 0.5011, 0.5018, 0.5621], ["Ga", 0.6663, 0.8335, 0.5624], ["Ga", 0.4984, 0.0023, 0.5627], ["Ga", 0.6721, 0.3457, 0.5666], ["Ga", 0.8262, 0.6612, 0.5638], ["Ga", 0.8323, 0.1678, 0.5626], ["N", 0.1708, 0.6742, 0.5508], ["N", 0.3294, 0.9999, 0.5508], ["N", 0.1706, 0.1704, 0.5497], ["N", 0.3323, 0.5026, 0.5499], ["N", 0.5006, 0.8368, 0.5505], ["N", 0.5037, 0.3361, 0.5507], ["N", 0.6654, 0.6682, 0.5496], ["N", 0.8334, 0.0009, 0.5508], ["N", 0.6666, 0.1699, 0.551], ["N", 0.8387, 0.5001, 0.5499], ["N", 0.9953, 0.8309, 0.5506], ["N", 0.0009, 0.3327, 0.5504], ["Ga", 0.1676, 0.6686, 0.5115], ["Ga", 0.3321, 0.9995, 0.5115], ["Ga", 0.1676, 0.1672, 0.5109], ["Ga", 0.3332, 0.5004, 0.5111], ["Ga", 0.5, 0.8339, 0.5113], ["Ga", 0.5014, 0.3336, 0.5116], ["Ga", 0.6671, 0.6668, 0.511], ["Ga", 0.8334, 0.9999, 0.5113], ["Ga", 0.6666, 0.1678, 0.5119], ["Ga", 0.8332, 0.4994, 0.5113], ["Ga", 0.9993, 0.8322, 0.5117], ["Ga", 0.0002, 0.3332, 0.5111], ["N", 0.0, 0.5, 0.4984], ["N", 0.1667, 0.8333, 0.4984], ["N", 0.0, 0.0, 0.4984], ["N", 0.1667, 0.3333, 0.4984], ["N", 0.3333, 0.6667, 0.4984], ["N", 0.3333, 0.1667, 0.4984], ["N", 0.5, 0.5, 0.4984], ["N", 0.6667, 0.8333, 0.4984], ["N", 0.5, 0.0, 0.4984], ["N", 0.6667, 0.3333, 0.4984], ["N", 0.8333, 0.6667, 0.4984], ["N", 0.8333, 0.1667, 0.4984], ["Ga", 0.0, 0.5, 0.4591], ["Ga", 0.1667, 0.8333, 0.4591], ["Ga", 0.0, 0.0, 0.4591], ["Ga", 0.1667, 0.3333, 0.4591], ["Ga", 0.3333, 0.6667, 0.4591], ["Ga", 0.3333, 0.1667, 0.4591], ["Ga", 0.5, 0.5, 0.4591], ["Ga", 0.6667, 0.8333, 0.4591], ["Ga", 0.5, 0.0, 0.4591], ["Ga", 0.6667, 0.3333, 0.4591], ["Ga", 0.8333, 0.6667, 0.4591], ["Ga", 0.8333, 0.1667, 0.4591], ["N", 0.1667, 0.6667, 0.4462], ["N", 0.3333, 1.0, 0.4462], ["N", 0.1667, 0.1667, 0.4462], ["N", 0.3333, 0.5, 0.4462], ["N", 0.5, 0.8333, 0.4462], ["N", 0.5, 0.3333, 0.4462], ["N", 0.6667, 0.6667, 0.4462], ["N", 0.8333, 1.0, 0.4462], ["N", 0.6667, 0.1667, 0.4462], ["N", 0.8333, 0.5, 0.4462], ["N", 0.0, 0.8333, 0.4462], ["N", 1.0, 0.3333, 0.4462], ["Ga", 0.1667, 0.6667, 0.4069], ["Ga", 0.3333, 1.0, 0.4069], ["Ga", 0.1667, 0.1667, 0.4069], ["Ga", 0.3333, 0.5, 0.4069], ["Ga", 0.5, 0.8333, 0.4069], ["Ga", 0.5, 0.3333, 0.4069], ["Ga", 0.6667, 0.6667, 0.4069], ["Ga", 0.8333, 1.0, 0.4069], ["Ga", 0.6667, 0.1667, 0.4069], ["Ga", 0.8333, 0.5, 0.4069], ["Ga", 0.0, 0.8333, 0.4069], ["Ga", 1.0, 0.3333, 0.4069], ["N", 0.0, 0.5, 0.3941], ["N", 0.1667, 0.8333, 0.3941], ["N", 0.0, 0.0, 0.3941], ["N", 0.1667, 0.3333, 0.3941], ["N", 0.3333, 0.6667, 0.3941], ["N", 0.3333, 0.1667, 0.3941], ["N", 0.5, 0.5, 0.3941], ["N", 0.6667, 0.8333, 0.3941], ["N", 0.5, 0.0, 0.3941], ["N", 0.6667, 0.3333, 0.3941], ["N", 0.8333, 0.6667, 0.3941], ["N", 0.8333, 0.1667, 0.3941], ["Ga", 0.0, 0.5, 0.3548], ["Ga", 0.1667, 0.8333, 0.3548], ["Ga", 0.0, 0.0, 0.3548], ["Ga", 0.1667, 0.3333, 0.3548], ["Ga", 0.3333, 0.6667, 0.3548], ["Ga", 0.3333, 0.1667, 0.3548], ["Ga", 0.5, 0.5, 0.3548], ["Ga", 0.6667, 0.8333, 0.3548], ["Ga", 0.5, 0.0, 0.3548], ["Ga", 0.6667, 0.3333, 0.3548], ["Ga", 0.8333, 0.6667, 0.3548], ["Ga", 0.8333, 0.1667, 0.3548], ["N", 0.1667, 0.6667, 0.3419], ["N", 0.3333, 1.0, 0.3419], ["N", 0.1667, 0.1667, 0.3419], ["N", 0.3333, 0.5, 0.3419], ["N", 0.5, 0.8333, 0.3419], ["N", 0.5, 0.3333, 0.3419], ["N", 0.6667, 0.6667, 0.3419], ["N", 0.8333, 1.0, 0.3419], ["N", 0.6667, 0.1667, 0.3419], ["N", 0.8333, 0.5, 0.3419], ["N", 0.0, 0.8333, 0.3419], ["N", 1.0, 0.3333, 0.3419], ["H", 0.3333, 1.0, 0.3214], ["H", 0.1667, 0.1667, 0.3214], ["H", 0.3333, 0.5, 0.3214], ["H", 0.5, 0.8333, 0.3214], ["H", 0.6667, 0.6667, 0.3214], ["H", 0.6667, 0.1667, 0.3214], ["H", 0.8333, 0.5, 0.3214], ["H", 0.0, 0.8333, 0.3214], ["H", 1.0, 0.3333, 0.3214], ["Ga", 0.004, 0.5037, 0.9982], ["Ga", 0.1734, 0.8409, 0.9995], ["Ga", 0.0032, 0.0081, 0.9983], ["Ga", 0.1682, 0.3369, 0.0008], ["Ga", 0.336, 0.6717, 0.0022], ["Ga", 0.335, 0.1709, 0.0009], ["Ga", 0.5046, 0.5025, 0.0001], ["Ga", 0.667, 0.8353, 0.002], ["Ga", 0.5026, 0.0058, 0.0002], ["Ga", 0.6661, 0.335, 0.0004], ["Ga", 0.8331, 0.6692, 0.9991], ["Ga", 0.8329, 0.1683, 0.0004], ["N", 0.1671, 0.6708, 0.013], ["N", 0.338, 0.0063, 0.0138], ["N", 0.168, 0.1702, 0.0134], ["N", 0.3369, 0.5031, 0.0126], ["N", 0.5013, 0.838, 0.0138], ["N", 0.5019, 0.3374, 0.0145], ["N", 0.6682, 0.6696, 0.0132], ["N", 0.8345, 0.0022, 0.0132], ["N", 0.6696, 0.17, 0.0132], ["N", 0.8369, 0.5036, 0.0116], ["N", 0.0019, 0.8382, 0.0108], ["N", 0.9985, 0.3362, 0.013], ["Ga", 0.1659, 0.6671, 0.0519], ["Ga", 0.3342, 0.001, 0.0523], ["Ga", 0.1668, 0.1668, 0.0521], ["Ga", 0.3341, 0.4998, 0.052], ["Ga", 0.5003, 0.8344, 0.0525], ["Ga", 0.5001, 0.3336, 0.0525], ["Ga", 0.6668, 0.6664, 0.0522], ["Ga", 0.8344, 0.0008, 0.0521], ["Ga", 0.6671, 0.1671, 0.0521], ["Ga", 0.8342, 0.5004, 0.0513], ["Ga", 0.0005, 0.8345, 0.051], ["Ga", 0.9995, 0.334, 0.0519], ["N", 0.0, 0.5, 0.065], ["N", 0.1667, 0.8333, 0.065], ["N", 0.0, 0.0, 0.065], ["N", 0.1667, 0.3333, 0.065], ["N", 0.3333, 0.6667, 0.065], ["N", 0.3333, 0.1667, 0.065], ["N", 0.5, 0.5, 0.065], ["N", 0.6667, 0.8333, 0.065], ["N", 0.5, 0.0, 0.065], ["N", 0.6667, 0.3333, 0.065], ["N", 0.8333, 0.6667, 0.065], ["N", 0.8333, 0.1667, 0.065], ["Ga", 0.0, 0.5, 0.1043], ["Ga", 0.1667, 0.8333, 0.1043], ["Ga", 0.0, 0.0, 0.1043], ["Ga", 0.1667, 0.3333, 0.1043], ["Ga", 0.3333, 0.6667, 0.1043], ["Ga", 0.3333, 0.1667, 0.1043], ["Ga", 0.5, 0.5, 0.1043], ["Ga", 0.6667, 0.8333, 0.1043], ["Ga", 0.5, 0.0, 0.1043], ["Ga", 0.6667, 0.3333, 0.1043], ["Ga", 0.8333, 0.6667, 0.1043], ["Ga", 0.8333, 0.1667, 0.1043], ["N", 0.1667, 0.6667, 0.1172], ["N", 0.3333, 1.0, 0.1172], ["N", 0.1667, 0.1667, 0.1172], ["N", 0.3333, 0.5, 0.1172], ["N", 0.5, 0.8333, 0.1172], ["N", 0.5, 0.3333, 0.1172], ["N", 0.6667, 0.6667, 0.1172], ["N", 0.8333, 1.0, 0.1172], ["N", 0.6667, 0.1667, 0.1172], ["N", 0.8333, 0.5, 0.1172], ["N", 0.0, 0.8333, 0.1172], ["N", 1.0, 0.3333, 0.1172], ["Ga", 0.1667, 0.6667, 0.1564], ["Ga", 0.3333, 1.0, 0.1564], ["Ga", 0.1667, 0.1667, 0.1564], ["Ga", 0.3333, 0.5, 0.1564], ["Ga", 0.5, 0.8333, 0.1564], ["Ga", 0.5, 0.3333, 0.1564], ["Ga", 0.6667, 0.6667, 0.1564], ["Ga", 0.8333, 1.0, 0.1564], ["Ga", 0.6667, 0.1667, 0.1564], ["Ga", 0.8333, 0.5, 0.1564], ["Ga", 0.0, 0.8333, 0.1564], ["Ga", 1.0, 0.3333, 0.1564], ["N", 0.0, 0.5, 0.1693], ["N", 0.1667, 0.8333, 0.1693], ["N", 0.0, 0.0, 0.1693], ["N", 0.1667, 0.3333, 0.1693], ["N", 0.3333, 0.6667, 0.1693], ["N", 0.3333, 0.1667, 0.1693], ["N", 0.5, 0.5, 0.1693], ["N", 0.6667, 0.8333, 0.1693], ["N", 0.5, 0.0, 0.1693], ["N", 0.6667, 0.3333, 0.1693], ["N", 0.8333, 0.6667, 0.1693], ["N", 0.8333, 0.1667, 0.1693], ["Ga", 0.0, 0.5, 0.2086], ["Ga", 0.1667, 0.8333, 0.2086], ["Ga", 0.0, 0.0, 0.2086], ["Ga", 0.1667, 0.3333, 0.2086], ["Ga", 0.3333, 0.6667, 0.2086], ["Ga", 0.3333, 0.1667, 0.2086], ["Ga", 0.5, 0.5, 0.2086], ["Ga", 0.6667, 0.8333, 0.2086], ["Ga", 0.5, 0.0, 0.2086], ["Ga", 0.6667, 0.3333, 0.2086], ["Ga", 0.8333, 0.6667, 0.2086], ["Ga", 0.8333, 0.1667, 0.2086], ["N", 0.1667, 0.6667, 0.2215], ["N", 0.3333, 1.0, 0.2215], ["N", 0.1667, 0.1667, 0.2215], ["N", 0.3333, 0.5, 0.2215], ["N", 0.5, 0.8333, 0.2215], ["N", 0.5, 0.3333, 0.2215], ["N", 0.6667, 0.6667, 0.2215], ["N", 0.8333, 1.0, 0.2215], ["N", 0.6667, 0.1667, 0.2215], ["N", 0.8333, 0.5, 0.2215], ["N", 0.0, 0.8333, 0.2215], ["N", 1.0, 0.3333, 0.2215], ["H", 0.3333, 1.0, 0.2419], ["H", 0.1667, 0.1667, 0.2419], ["H", 0.3333, 0.5, 0.2419], ["H", 0.5, 0.8333, 0.2419], ["H", 0.6667, 0.6667, 0.2419], ["H", 0.6667, 0.1667, 0.2419], ["H", 0.8333, 0.5, 0.2419], ["H", 0.0, 0.8333, 0.2419], ["H", 1.0, 0.3333, 0.2419], ["O", 0.0114, 0.6839, 0.7712], ["O", 0.3381, 0.6762, 0.9649], ["O", 0.5343, 0.6093, 0.6935], ["Si", 0.7967, 0.3798, 0.808], ["Nb", 0.432, 0.319, 0.8853], ["Si", 0.0048, 0.1939, 0.9523], ["O", 0.4639, 0.9954, 0.5999], ["O", 0.9073, 0.4652, 0.8763], ["Nb", 0.4311, 0.9474, 0.7247], ["O", 0.1805, 0.3237, 0.6], ["O", 0.9514, 0.2693, 0.8347], ["O", 0.4547, 0.7226, 0.8736], ["Nb", 0.6145, 0.7905, 0.6847], ["Nb", 0.8523, 0.5685, 0.7113], ["O", 0.5425, 0.8512, 0.8143], ["O", 0.3087, 0.5465, 0.9139], ["O", 0.4639, 0.4962, 0.5989], ["Si", 0.7552, 0.4035, 0.8917], ["O", 0.9558, 0.2122, 0.742], ["O", 0.009, 0.0579, 0.963], ["O", 0.2899, 0.2873, 0.9128], ["O", 0.6548, 0.8383, 0.9647], ["O", 0.6306, 0.318, 0.9647], ["O", 0.0035, 0.691, 0.6963], ["Nb", 0.3767, 0.7607, 0.8432], ["O", 0.7424, 0.4811, 0.7935], ["O", 0.5241, 0.4834, 0.9633], ["Nb", 0.1334, 0.2299, 0.8914], ["Nb", 0.8317, 0.1674, 0.6362], ["Nb", 0.2803, 0.1149, 0.6784], ["O", 0.6357, 0.7946, 0.5991], ["O", 0.7148, 0.5239, 0.5921], ["O", 0.0093, 0.8961, 0.6452], ["O", 0.5332, 0.3675, 0.9223], ["O", 0.1332, 0.3392, 0.9647], ["O", 0.5257, 0.0093, 0.9632], ["Nb", 0.5914, 0.1384, 0.857], ["Si", 0.0259, 0.889, 0.6128], ["Nb", 0.0222, 0.5383, 0.6341], ["O", 0.6523, 0.2705, 0.6013], ["O", 0.6494, 0.1202, 0.645], ["O", 0.8383, 0.154, 0.9618], ["Nb", 0.7072, 0.5858, 0.9314], ["O", 0.8878, 0.4288, 0.7261], ["Nb", 0.4909, 0.663, 0.6193], ["O", 0.1805, 0.6462, 0.6492], ["O", 0.2546, 0.2317, 0.8645], ["O", 0.2681, 0.7506, 0.806], ["O", 0.6926, 0.2319, 0.8889], ["O", 0.916, 0.8013, 0.8042], ["O", 0.1345, 0.8417, 0.6022], ["O", 0.1166, 0.3827, 0.8756], ["O", 0.0399, 0.5242, 0.9615], ["Si", 0.9549, 0.963, 0.668], ["O", 0.1263, 0.4972, 0.7671], ["O", 0.2183, 0.7344, 0.9214], ["O", 0.9416, 0.8544, 0.859], ["Nb", 0.3555, 0.9244, 0.9368], ["O", 0.188, 0.6361, 0.8524], ["O", 0.7128, 0.0583, 0.8514], ["O", 0.0854, 0.0345, 0.6886], ["O", 0.042, 0.0255, 0.5983], ["O", 0.3925, 0.4834, 0.6464], ["O", 0.3521, 0.6678, 0.6005], ["O", 0.9015, 0.0634, 0.6539], ["Nb", 0.6681, 0.9686, 0.9411], ["O", 0.5128, 0.898, 0.9196], ["Si", 0.4954, 0.3253, 0.9541], ["Nb", 0.8172, 0.6577, 0.7784], ["O", 0.0803, 0.0271, 0.9055], ["O", 0.6596, 0.6204, 0.6399], ["O", 0.7871, 0.9602, 0.915], ["O", 0.3501, 0.2012, 0.9647], ["O", 0.815, 0.2953, 0.7829], ["O", 0.3937, 0.5887, 0.8236], ["Si", 0.8701, 0.8527, 0.8312], ["Si", 0.873, 0.1085, 0.8445], ["O", 0.4422, 0.4883, 0.8752], ["O", 0.8026, 0.6619, 0.9624], ["O", 0.8805, 0.9999, 0.823], ["O", 0.8069, 0.6537, 0.7402], ["O", 0.4035, 0.2989, 0.6902], ["O", 0.6529, 0.6764, 0.779], ["Nb", 0.0307, 0.453, 0.8533], ["O", 0.3606, 0.0611, 0.6518], ["O", 0.6447, 0.435, 0.8769], ["O", 0.2257, 0.8852, 0.9646], ["O", 0.5184, 0.333, 0.6411], ["O", 0.0149, 0.2298, 0.9211], ["O", 0.5838, 0.6488, 0.915], ["O", 0.3327, 0.017, 0.7053], ["O", 0.4533, 0.1815, 0.8643], ["Nb", 0.1777, 0.6848, 0.7749], ["O", 0.5428, 0.7893, 0.6517], ["O", 0.3648, 0.193, 0.6006], ["O", 0.8682, 0.7623, 0.6037], ["O", 0.4341, 0.9434, 0.852], ["O", 0.798, 0.4838, 0.9203], ["O", 0.545, 0.0823, 0.7445], ["Nb", 0.51, 0.1421, 0.6224], ["O", 0.5474, 0.8868, 0.706], ["Si", 0.4495, 0.6065, 0.8957], ["Nb", 0.5352, 0.4544, 0.6677], ["Nb", 0.9087, 0.9115, 0.8945], ["O", 0.7043, 0.7318, 0.8358], ["O", 0.8767, 0.5844, 0.6377], ["Nb", 0.3151, 0.3179, 0.6202], ["O", 0.8415, 0.1579, 0.6002], ["O", 0.8107, 0.8535, 0.6839], ["O", 0.3679, 0.0573, 0.9166], ["O", 0.301, 0.7968, 0.7474], ["O", 0.9431, 0.3478, 0.6483], ["O", 0.9463, 0.0905, 0.8714], ["O", 0.9463, 0.4896, 0.8205], ["Nb", 0.5662, 0.7027, 0.8109], ["Nb", 0.2012, 0.5836, 0.9402], ["O", 0.0324, 0.5112, 0.5981], ["Si", 0.7711, 0.6122, 0.6197], ["Nb", 0.9446, 0.3502, 0.7543], ["O", 0.8502, 0.7405, 0.9111], ["O", 0.6781, 0.2696, 0.8283], ["O", 0.2223, 0.1994, 0.6485], ["O", 0.7031, 0.4898, 0.6861]]}, "structure_after_r2scan": {"lattice_angstrom": [[9.567, 5.524, 0.0], [-9.567, 5.524, 0.0], [0.0, 0.0, 49.802]], "sites_fractional": [["Ga", 0.0046, 0.501, 0.5619], ["Ga", 0.1617, 0.8335, 0.5651], ["Ga", 0.0021, 0.0018, 0.5623], ["Ga", 0.1671, 0.3325, 0.5626], ["Ga", 0.3332, 0.6669, 0.5631], ["Ga", 0.3349, 0.1663, 0.5624], ["Ga", 0.4999, 0.4984, 0.5622], ["Ga", 0.6652, 0.8305, 0.5626], ["Ga", 0.4976, 1.0, 0.5624], ["Ga", 0.671, 0.3436, 0.5668], ["Ga", 0.8255, 0.6592, 0.5639], ["Ga", 0.8315, 0.1656, 0.5627], ["N", 0.1701, 0.6721, 0.551], ["N", 0.3288, 0.9975, 0.5506], ["N", 0.1695, 0.1679, 0.5498], ["N", 0.3316, 0.5003, 0.5499], ["N", 0.5, 0.8343, 0.5506], ["N", 0.5027, 0.3333, 0.5506], ["N", 0.6646, 0.6655, 0.5498], ["N", 0.8321, 0.9984, 0.5509], ["N", 0.6661, 0.1681, 0.5511], ["N", 0.8385, 0.4988, 0.55], ["N", 0.9948, 0.8293, 0.5505], ["N", 0.0002, 0.3307, 0.5505], ["Ga", 0.1675, 0.6684, 0.5115], ["Ga", 0.332, 0.9992, 0.5114], ["Ga", 0.1674, 0.167, 0.5109], ["Ga", 0.3331, 0.5001, 0.5111], ["Ga", 0.5, 0.8335, 0.5113], ["Ga", 0.5013, 0.3334, 0.5115], ["Ga", 0.667, 0.6665, 0.511], ["Ga", 0.8331, 0.9996, 0.5113], ["Ga", 0.6666, 0.1676, 0.5118], ["Ga", 0.8333, 0.4994, 0.5113], ["Ga", 0.9993, 0.8321, 0.5116], ["Ga", 0.0001, 0.333, 0.5111], ["N", 0.0, 0.5, 0.4984], ["N", 0.1667, 0.8333, 0.4984], ["N", 0.0, 0.0, 0.4984], ["N", 0.1667, 0.3333, 0.4984], ["N", 0.3333, 0.6667, 0.4984], ["N", 0.3333, 0.1667, 0.4984], ["N", 0.5, 0.5, 0.4984], ["N", 0.6667, 0.8333, 0.4984], ["N", 0.5, 0.0, 0.4984], ["N", 0.6667, 0.3333, 0.4984], ["N", 0.8333, 0.6667, 0.4984], ["N", 0.8333, 0.1667, 0.4984], ["Ga", 0.0, 0.5, 0.4591], ["Ga", 0.1667, 0.8333, 0.4591], ["Ga", 0.0, 0.0, 0.4591], ["Ga", 0.1667, 0.3333, 0.4591], ["Ga", 0.3333, 0.6667, 0.4591], ["Ga", 0.3333, 0.1667, 0.4591], ["Ga", 0.5, 0.5, 0.4591], ["Ga", 0.6667, 0.8333, 0.4591], ["Ga", 0.5, 0.0, 0.4591], ["Ga", 0.6667, 0.3333, 0.4591], ["Ga", 0.8333, 0.6667, 0.4591], ["Ga", 0.8333, 0.1667, 0.4591], ["N", 0.1667, 0.6667, 0.4462], ["N", 0.3333, 1.0, 0.4462], ["N", 0.1667, 0.1667, 0.4462], ["N", 0.3333, 0.5, 0.4462], ["N", 0.5, 0.8333, 0.4462], ["N", 0.5, 0.3333, 0.4462], ["N", 0.6667, 0.6667, 0.4462], ["N", 0.8333, 1.0, 0.4462], ["N", 0.6667, 0.1667, 0.4462], ["N", 0.8333, 0.5, 0.4462], ["N", 0.0, 0.8333, 0.4462], ["N", 1.0, 0.3333, 0.4462], ["Ga", 0.1667, 0.6667, 0.4069], ["Ga", 0.3333, 1.0, 0.4069], ["Ga", 0.1667, 0.1667, 0.4069], ["Ga", 0.3333, 0.5, 0.4069], ["Ga", 0.5, 0.8333, 0.4069], ["Ga", 0.5, 0.3333, 0.4069], ["Ga", 0.6667, 0.6667, 0.4069], ["Ga", 0.8333, 1.0, 0.4069], ["Ga", 0.6667, 0.1667, 0.4069], ["Ga", 0.8333, 0.5, 0.4069], ["Ga", 0.0, 0.8333, 0.4069], ["Ga", 1.0, 0.3333, 0.4069], ["N", 0.0, 0.5, 0.3941], ["N", 0.1667, 0.8333, 0.3941], ["N", 0.0, 0.0, 0.3941], ["N", 0.1667, 0.3333, 0.3941], ["N", 0.3333, 0.6667, 0.3941], ["N", 0.3333, 0.1667, 0.3941], ["N", 0.5, 0.5, 0.3941], ["N", 0.6667, 0.8333, 0.3941], ["N", 0.5, 0.0, 0.3941], ["N", 0.6667, 0.3333, 0.3941], ["N", 0.8333, 0.6667, 0.3941], ["N", 0.8333, 0.1667, 0.3941], ["Ga", 0.0, 0.5, 0.3548], ["Ga", 0.1667, 0.8333, 0.3548], ["Ga", 0.0, 0.0, 0.3548], ["Ga", 0.1667, 0.3333, 0.3548], ["Ga", 0.3333, 0.6667, 0.3548], ["Ga", 0.3333, 0.1667, 0.3548], ["Ga", 0.5, 0.5, 0.3548], ["Ga", 0.6667, 0.8333, 0.3548], ["Ga", 0.5, 0.0, 0.3548], ["Ga", 0.6667, 0.3333, 0.3548], ["Ga", 0.8333, 0.6667, 0.3548], ["Ga", 0.8333, 0.1667, 0.3548], ["N", 0.1667, 0.6667, 0.3419], ["N", 0.3333, 1.0, 0.3419], ["N", 0.1667, 0.1667, 0.3419], ["N", 0.3333, 0.5, 0.3419], ["N", 0.5, 0.8333, 0.3419], ["N", 0.5, 0.3333, 0.3419], ["N", 0.6667, 0.6667, 0.3419], ["N", 0.8333, 1.0, 0.3419], ["N", 0.6667, 0.1667, 0.3419], ["N", 0.8333, 0.5, 0.3419], ["N", 0.0, 0.8333, 0.3419], ["N", 1.0, 0.3333, 0.3419], ["H", 0.3333, 1.0, 0.3214], ["H", 0.1667, 0.1667, 0.3214], ["H", 0.3333, 0.5, 0.3214], ["H", 0.5, 0.8333, 0.3214], ["H", 0.6667, 0.6667, 0.3214], ["H", 0.6667, 0.1667, 0.3214], ["H", 0.8333, 0.5, 0.3214], ["H", 0.0, 0.8333, 0.3214], ["H", 1.0, 0.3333, 0.3214], ["Ga", 0.0041, 0.5017, 0.9981], ["Ga", 0.173, 0.8381, 0.9987], ["Ga", 0.001, 0.0036, 0.9992], ["Ga", 0.1652, 0.3329, 0.0004], ["Ga", 0.3346, 0.6688, 0.0023], ["Ga", 0.3323, 0.1663, 0.0024], ["Ga", 0.4997, 0.4985, 0.0003], ["Ga", 0.6648, 0.8324, 0.0021], ["Ga", 0.5006, 0.0023, 0.9995], ["Ga", 0.6649, 0.3345, 0.0006], ["Ga", 0.83, 0.6639, 0.9987], ["Ga", 0.831, 0.1648, 0.0002], ["N", 0.1666, 0.6689, 0.0127], ["N", 0.3362, 0.0014, 0.0137], ["N", 0.1659, 0.1675, 0.0136], ["N", 0.3327, 0.4993, 0.0128], ["N", 0.4999, 0.836, 0.0136], ["N", 0.5001, 0.3346, 0.0148], ["N", 0.6659, 0.6659, 0.0129], ["N", 0.8325, 0.9994, 0.0133], ["N", 0.6676, 0.168, 0.0125], ["N", 0.8368, 0.5009, 0.0117], ["N", 0.0002, 0.8335, 0.0103], ["N", 0.9968, 0.3331, 0.0127], ["Ga", 0.1658, 0.6669, 0.0519], ["Ga", 0.334, 0.9999, 0.0523], ["Ga", 0.1665, 0.1669, 0.0523], ["Ga", 0.3333, 0.4992, 0.0521], ["Ga", 0.5, 0.8343, 0.0525], ["Ga", 0.5001, 0.3336, 0.0528], ["Ga", 0.6666, 0.6661, 0.0521], ["Ga", 0.8338, 0.0004, 0.0522], ["Ga", 0.6667, 0.1668, 0.0519], ["Ga", 0.8344, 0.5002, 0.0513], ["Ga", 0.0002, 0.8335, 0.0509], ["Ga", 0.9992, 0.3337, 0.0518], ["N", 0.0, 0.5, 0.065], ["N", 0.1667, 0.8333, 0.065], ["N", 0.0, 0.0, 0.065], ["N", 0.1667, 0.3333, 0.065], ["N", 0.3333, 0.6667, 0.065], ["N", 0.3333, 0.1667, 0.065], ["N", 0.5, 0.5, 0.065], ["N", 0.6667, 0.8333, 0.065], ["N", 0.5, 0.0, 0.065], ["N", 0.6667, 0.3333, 0.065], ["N", 0.8333, 0.6667, 0.065], ["N", 0.8333, 0.1667, 0.065], ["Ga", 0.0, 0.5, 0.1043], ["Ga", 0.1667, 0.8333, 0.1043], ["Ga", 0.0, 0.0, 0.1043], ["Ga", 0.1667, 0.3333, 0.1043], ["Ga", 0.3333, 0.6667, 0.1043], ["Ga", 0.3333, 0.1667, 0.1043], ["Ga", 0.5, 0.5, 0.1043], ["Ga", 0.6667, 0.8333, 0.1043], ["Ga", 0.5, 0.0, 0.1043], ["Ga", 0.6667, 0.3333, 0.1043], ["Ga", 0.8333, 0.6667, 0.1043], ["Ga", 0.8333, 0.1667, 0.1043], ["N", 0.1667, 0.6667, 0.1172], ["N", 0.3333, 1.0, 0.1172], ["N", 0.1667, 0.1667, 0.1172], ["N", 0.3333, 0.5, 0.1172], ["N", 0.5, 0.8333, 0.1172], ["N", 0.5, 0.3333, 0.1172], ["N", 0.6667, 0.6667, 0.1172], ["N", 0.8333, 1.0, 0.1172], ["N", 0.6667, 0.1667, 0.1172], ["N", 0.8333, 0.5, 0.1172], ["N", 0.0, 0.8333, 0.1172], ["N", 1.0, 0.3333, 0.1172], ["Ga", 0.1667, 0.6667, 0.1564], ["Ga", 0.3333, 1.0, 0.1564], ["Ga", 0.1667, 0.1667, 0.1564], ["Ga", 0.3333, 0.5, 0.1564], ["Ga", 0.5, 0.8333, 0.1564], ["Ga", 0.5, 0.3333, 0.1564], ["Ga", 0.6667, 0.6667, 0.1564], ["Ga", 0.8333, 1.0, 0.1564], ["Ga", 0.6667, 0.1667, 0.1564], ["Ga", 0.8333, 0.5, 0.1564], ["Ga", 0.0, 0.8333, 0.1564], ["Ga", 1.0, 0.3333, 0.1564], ["N", 0.0, 0.5, 0.1693], ["N", 0.1667, 0.8333, 0.1693], ["N", 0.0, 0.0, 0.1693], ["N", 0.1667, 0.3333, 0.1693], ["N", 0.3333, 0.6667, 0.1693], ["N", 0.3333, 0.1667, 0.1693], ["N", 0.5, 0.5, 0.1693], ["N", 0.6667, 0.8333, 0.1693], ["N", 0.5, 0.0, 0.1693], ["N", 0.6667, 0.3333, 0.1693], ["N", 0.8333, 0.6667, 0.1693], ["N", 0.8333, 0.1667, 0.1693], ["Ga", 0.0, 0.5, 0.2086], ["Ga", 0.1667, 0.8333, 0.2086], ["Ga", 0.0, 0.0, 0.2086], ["Ga", 0.1667, 0.3333, 0.2086], ["Ga", 0.3333, 0.6667, 0.2086], ["Ga", 0.3333, 0.1667, 0.2086], ["Ga", 0.5, 0.5, 0.2086], ["Ga", 0.6667, 0.8333, 0.2086], ["Ga", 0.5, 0.0, 0.2086], ["Ga", 0.6667, 0.3333, 0.2086], ["Ga", 0.8333, 0.6667, 0.2086], ["Ga", 0.8333, 0.1667, 0.2086], ["N", 0.1667, 0.6667, 0.2215], ["N", 0.3333, 1.0, 0.2215], ["N", 0.1667, 0.1667, 0.2215], ["N", 0.3333, 0.5, 0.2215], ["N", 0.5, 0.8333, 0.2215], ["N", 0.5, 0.3333, 0.2215], ["N", 0.6667, 0.6667, 0.2215], ["N", 0.8333, 1.0, 0.2215], ["N", 0.6667, 0.1667, 0.2215], ["N", 0.8333, 0.5, 0.2215], ["N", 0.0, 0.8333, 0.2215], ["N", 1.0, 0.3333, 0.2215], ["H", 0.3333, 1.0, 0.2419], ["H", 0.1667, 0.1667, 0.2419], ["H", 0.3333, 0.5, 0.2419], ["H", 0.5, 0.8333, 0.2419], ["H", 0.6667, 0.6667, 0.2419], ["H", 0.6667, 0.1667, 0.2419], ["H", 0.8333, 0.5, 0.2419], ["H", 0.0, 0.8333, 0.2419], ["H", 1.0, 0.3333, 0.2419], ["O", 0.9948, 0.6258, 0.7721], ["O", 0.341, 0.6652, 0.965], ["O", 0.5319, 0.5965, 0.6933], ["Si", 0.7864, 0.3086, 0.8053], ["Nb", 0.4136, 0.2549, 0.8875], ["Si", 0.0004, 0.179, 0.9521], ["O", 0.4601, 0.9877, 0.5995], ["O", 0.8876, 0.4105, 0.8738], ["Nb", 0.4123, 0.9214, 0.7251], ["O", 0.1769, 0.3166, 0.5999], ["O", 0.9305, 0.2065, 0.8348], ["O", 0.4402, 0.6686, 0.8735], ["Nb", 0.6072, 0.7781, 0.6851], ["Nb", 0.8347, 0.5267, 0.7119], ["O", 0.523, 0.7742, 0.8149], ["O", 0.3026, 0.5157, 0.9153], ["O", 0.4593, 0.4871, 0.5989], ["Si", 0.7386, 0.3484, 0.8906], ["O", 0.9414, 0.1653, 0.7345], ["O", 0.005, 0.0452, 0.9636], ["O", 0.2666, 0.2378, 0.9147], ["O", 0.6481, 0.8319, 0.965], ["O", 0.6297, 0.3314, 0.9646], ["O", 0.9916, 0.6467, 0.6982], ["Nb", 0.3577, 0.7, 0.8431], ["O", 0.7296, 0.4066, 0.7904], ["O", 0.4961, 0.4659, 0.9637], ["Nb", 0.1186, 0.1827, 0.8921], ["Nb", 0.8299, 0.1613, 0.6362], ["Nb", 0.2742, 0.1, 0.6784], ["O", 0.6324, 0.7851, 0.5992], ["O", 0.7078, 0.514, 0.5919], ["O", 0.9999, 0.8845, 0.6451], ["O", 0.5164, 0.3453, 0.9233], ["O", 0.1273, 0.3258, 0.964], ["O", 0.5238, 0.0042, 0.9624], ["Nb", 0.5745, 0.0791, 0.8557], ["Si", 0.0202, 0.8817, 0.6127], ["Nb", 0.0194, 0.5319, 0.6343], ["O", 0.6475, 0.263, 0.6014], ["O", 0.647, 0.1119, 0.645], ["O", 0.8348, 0.1426, 0.9614], ["Nb", 0.7011, 0.543, 0.9315], ["O", 0.8558, 0.3758, 0.7251], ["Nb", 0.487, 0.6536, 0.6192], ["O", 0.1778, 0.643, 0.6489], ["O", 0.241, 0.1732, 0.8664], ["O", 0.2535, 0.678, 0.8038], ["O", 0.6792, 0.1777, 0.8877], ["O", 0.887, 0.7278, 0.8066], ["O", 0.1323, 0.8395, 0.6021], ["O", 0.1076, 0.3343, 0.8739], ["O", 0.0465, 0.522, 0.9615], ["Si", 0.9482, 0.9538, 0.6679], ["O", 0.1122, 0.4481, 0.7609], ["O", 0.2336, 0.7299, 0.921], ["O", 0.9274, 0.8025, 0.8604], ["Nb", 0.3602, 0.9235, 0.9358], ["O", 0.167, 0.5836, 0.8518], ["O", 0.6929, 0.9936, 0.8527], ["O", 0.0795, 0.0233, 0.6885], ["O", 0.0317, 0.0171, 0.5987], ["O", 0.3866, 0.4712, 0.6466], ["O", 0.3493, 0.6606, 0.6006], ["O", 0.8986, 0.0571, 0.6541], ["Nb", 0.6721, 0.9594, 0.94], ["O", 0.516, 0.8971, 0.9187], ["Si", 0.4792, 0.3138, 0.9552], ["Nb", 0.7969, 0.59, 0.7795], ["O", 0.065, 0.9798, 0.9075], ["O", 0.6545, 0.6096, 0.6397], ["O", 0.7772, 0.9176, 0.916], ["O", 0.3451, 0.1782, 0.9658], ["O", 0.8118, 0.2266, 0.7806], ["O", 0.3633, 0.5142, 0.8268], ["Si", 0.8465, 0.7876, 0.8331], ["Si", 0.8535, 0.0474, 0.8453], ["O", 0.4232, 0.4283, 0.8785], ["O", 0.7917, 0.6336, 0.9623], ["O", 0.8579, 0.9348, 0.8243], ["O", 0.7906, 0.6081, 0.7416], ["O", 0.3969, 0.2843, 0.6897], ["O", 0.6228, 0.5873, 0.7833], ["Nb", 0.0136, 0.3964, 0.8519], ["O", 0.357, 0.0523, 0.6514], ["O", 0.6216, 0.3736, 0.877], ["O", 0.2302, 0.877, 0.9636], ["O", 0.5139, 0.3218, 0.6406], ["O", 0.9991, 0.1962, 0.9203], ["O", 0.5823, 0.6125, 0.9141], ["O", 0.3226, 0.9994, 0.705], ["O", 0.4428, 0.1284, 0.863], ["Nb", 0.1639, 0.6319, 0.7724], ["O", 0.5352, 0.7756, 0.6521], ["O", 0.3597, 0.1841, 0.6003], ["O", 0.8649, 0.7507, 0.6032], ["O", 0.4148, 0.885, 0.8498], ["O", 0.7826, 0.4306, 0.919], ["O", 0.5201, 0.0509, 0.7465], ["Nb", 0.5069, 0.1331, 0.6222], ["O", 0.5344, 0.8658, 0.7071], ["Si", 0.4396, 0.5572, 0.8967], ["Nb", 0.5279, 0.4418, 0.6674], ["Nb", 0.8957, 0.8631, 0.8958], ["O", 0.6826, 0.6678, 0.8396], ["O", 0.8708, 0.5737, 0.6377], ["Nb", 0.3091, 0.3063, 0.6201], ["O", 0.8396, 0.1533, 0.6003], ["O", 0.804, 0.8454, 0.6839], ["O", 0.3748, 0.06, 0.9144], ["O", 0.2812, 0.765, 0.7465], ["O", 0.9421, 0.3418, 0.6486], ["O", 0.9315, 0.0387, 0.8723], ["O", 0.9344, 0.4243, 0.8179], ["Nb", 0.5387, 0.6198, 0.8145], ["Nb", 0.2064, 0.5751, 0.9402], ["O", 0.0301, 0.5066, 0.5983], ["Si", 0.7658, 0.6014, 0.6195], ["Nb", 0.9296, 0.2967, 0.7499], ["O", 0.8453, 0.6905, 0.9108], ["O", 0.6666, 0.2035, 0.8261], ["O", 0.2172, 0.187, 0.6481], ["O", 0.6928, 0.4693, 0.6856]]}, "definitions": "The barrier for holes is the channel's valence edge less the insulator's, and that for electrons is the insulator's conduction edge less the channel's. By our own rule, the glass's valence edge passes over one filled level for every 20 anions, which in oxides usually puts it 0.2 to 0.7 eV under the highest, and with nitrogen can put it further. Its conduction edge passes over up to as many empty levels that are spread over fewer than ten atoms.", "run_times": ["r²SCAN and HSE06 on the channel's crystal (4 atoms): 11 s on 16 vCPUs (Intel Xeon).", "melt, quench and vibrations of the glass with PET-MAD, 6 runs (104 atoms): 1,826 to 2,383 s each on 4 vCPUs (AMD EPYC, Intel Xeon).", "r²SCAN relaxation of the glass in the DFT code, 6 runs (104 atoms): 190 to 416 s each on 16 vCPUs (AMD EPYC).", "levels of the glass in the DFT code, once with HSE06 and twice with dielectric-dependent PBE0, 6 runs (104 atoms): 345 to 528 s each on 16 vCPUs (AMD EPYC).", "melt and quench of the insulator on the channel with PET-MAD, 10 runs (291 atoms): 692 to 1,938 s each on 16 vCPUs (AMD EPYC, Intel Xeon).", "r²SCAN relaxation of the stack in the DFT code, 10 runs (381 atoms): 486 to 2,155 s each on 16 vCPUs (AMD EPYC, Intel Xeon)."]}